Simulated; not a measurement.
{"formula": "C8H6CaO5", "space_group": "P2_1/c", "property": "Bader charges", "method": {"name": "r²SCAN+rVV10, with Bader's analysis of the density", "program": "our DFT code", "known_error": "In our tests on over 100 crystals, our DFT code's and VASP's mean charges of an element differed by 0.01 e in the median, and by about 0.3 e at most, in perchlorates, where our DFT code's match a calculation with all the electrons."}, "notes": ["Sites are numbered by element in the order of the structure's list, and are given only where an element's atoms differ by 0.05 e or more.", "A Bader charge is not an oxidation state: in a salt it's usually smaller, and in an alloy it also counts how the atoms share the space.", "Our own script averages the atoms' charges, and gives any maximum of the density on a bond between two like atoms of a non-metal or metalloid to those atoms.", "The remaining notes are on the crystal's structure and ground state.", "The gap in r²SCAN+rVV10 is typically 20 to 30% too narrow, by our tests."], "values": {"mean_charges_e": {"Ca": 1.67, "H": 0.26, "C": 0.41, "O": -1.3}, "charges_of_unlike_sites_e": {"H1": 0.63, "H2": 0.63, "H3": 0.07, "H4": 0.06, "H5": 0.08, "H6": 0.07, "C1": 1.71, "C2": 1.76, "C3": -0.03, "C4": -0.05, "C5": -0.03, "C6": -0.02, "C7": -0.02, "C8": -0.04}, "mean_basin_volumes_Å3": {"Ca": 12.0, "H": 5.3, "C": 9.6, "O": 17.4}}, "structure": {"cell": {"a": 11.066, "b": 6.631, "c": 11.756, "beta": 98.19}, "sites": [["Ca", "4e", 0.0589, 0.1179, 0.1945], ["H", "4e", 0.1607, 0.5498, 0.9126], ["H", "4e", 0.1686, 0.1854, 0.4353], ["H", "4e", 0.353, 0.0977, 0.7609], ["H", "4e", 0.4197, 0.5878, 0.4692], ["H", "4e", 0.4073, 0.2012, 0.4408], ["H", "4e", 0.4391, 0.5505, 0.7929], ["C", "4e", 0.1513, 0.6175, 0.1881], ["C", "4e", 0.1855, 0.5955, 0.5108], ["C", "4e", 0.2733, 0.6385, 0.1511], ["C", "4e", 0.292, 0.7145, 0.57], ["C", "4e", 0.3698, 0.5165, 0.1992], ["C", "4e", 0.4068, 0.6941, 0.5364], ["C", "4e", 0.4854, 0.5427, 0.1686], ["C", "4e", 0.5034, 0.6863, 0.0862], ["O", "4e", 0.085, 0.7273, 0.6889], ["O", "4e", 0.1163, 0.0512, 0.7204], ["O", "4e", 0.1148, 0.6917, 0.4365], ["O", "4e", 0.1737, 0.0869, 0.0374], ["O", "4e", 0.1755, 0.081, 0.3782]], "relaxed_in": "r²SCAN+rVV10", "starting_structure": "a measured one from the Crystallography Open Database"}, "ground_state": {"method": "r²SCAN+rVV10", "program": "our DFT code", "energy_above_hull_meV_per_atom": 144, "magnetic_order": "none"}, "notes_on_the_results": {"notes": ["The basins leave out 3% of the cell, where the density is under 0.001 electrons per bohr³."]}, "run_times": {"this_property": ["Our DFT code, r²SCAN+rVV10 single point with Bader charges (80 atoms, 54 k-points): 60 s on 16 vCPUs (AMD EPYC)."]}}